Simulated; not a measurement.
{"formula": "CeBiNpN2", "space_group": "I4mm", "property": "Mössbauer parameters", "of": {"nucleus": "237Np"}, "method": {"name": "r²SCAN", "program": "dft", "known_error": "In our tests its isomer shifts missed 6 measured ones by 6 mm/s on average, of a range of 92."}, "notes": ["The parameters are for atoms at rest. They are calculated with harder PAW data than usual. Velocities are for the γ ray of 59.54 keV. The coupling is eQVzz, for the ground level's tabulated quadrupole moment Q of +3886 mb (Stone, IAEA, INDC(NDS)-0833, 2021).", "The isomer shift is against NpAl₂, from the density at the nucleus by a straight line that is fitted to the measured shifts of 6 sites. So few sites, of which only one is in a metal, make the known error itself unsure. The one of Np(VI) was missed by 16 mm/s when it was left out of the fit. We haven't compared this nucleus's calculated couplings with measured ones.", "Spin–orbit coupling is left out, which can move the gradients at and beside Ce, Bi and Np. In our tests it moved some heavy elements' by next to nothing, and Bi's in Bi₂Se₃ by over half.", "The gradients are those of the magnetic state, whose order, uneven filling of the orbitals or slight distortion can give a site a gradient or an asymmetry that the structure's symmetry forbids.", "The remaining notes are on the crystal's structure and ground state.", "r²SCAN leaves the 4f electron of trivalent Ce at the Fermi level, which can make an insulator a metal. A partly filled 4f shell has several states in r²SCAN, and a calculation can end in one that is up to 0.1 eV per atom above the lowest.", "A partly filled 5f shell has several states in r²SCAN, and a calculation can end in one that is up to 0.1 eV per atom above the lowest, with another gap and another ranking of the magnetic orders. In our tests, r²SCAN's volumes for metals with moments on uranium, plutonium or americium ran from 6% too small to 15% too large.", "The ground state's moments on neptunium are the spins alone, without the orbital moments that spin–orbit coupling brings. The real moments on neptunium, and their order, may be quite different, and in many such metals they vanish.", "DFT can miss strong correlation in the 5f bands of neptunium, so the real states at the Fermi level may be quite different.", "r²SCAN can give a metal moments that are too large, or that the real one lacks, and can choose the wrong order."], "structure": {"cell": {"a": 3.939, "c": 13.669}, "sites": [["Ce", "2a", 0, 0, 0], ["Bi", "2a", 0, 0, 0.3309], ["Np", "2a", 0, 0, 0.6617], ["N", "4b", 0, 0.5, 0.0862]], "relaxed_in": "r²SCAN", "starting_structure": "a calculated one from the Alexandria database"}, "values": {"sites": {"Np": {"isomer_shift_mm_per_s": -12, "quadrupole_coupling_mm_per_s": null}}}, "ground_state": {"method": "r²SCAN", "program": "dft", "energy_above_hull_meV_per_atom": 8, "magnetic_order": "ferromagnetic"}, "notes_on_the_results": {"notes": ["At Np the calculation gives a quadrupole coupling eQVzz of +56.89 mm/s, from Vzz = +29.1 along c and η = 0.12 (a coarser mesh of k-points changes it by 10.24 mm/s), with Vzz in 10²¹ V/m².", "No quadrupole coupling is given as a value, since the f shell may be partly filled, and this calculation can't be relied on for which of its orbitals are filled.", "No hyperfine field is given, since at Np it usually comes mostly from the 5f electrons' orbital moment, which needs spin–orbit coupling."]}, "run_times": {"this_property": ["r²SCAN single point with electric field gradients, 2 runs (5 atoms, spin-polarised, 800 eV cutoff): 6.2 min (1,728 k-points) and 7.3 min (3,969 k-points) on 16 vCPUs (Intel Xeon)."]}}